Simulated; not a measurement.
{"material": "amorphous Ta₇₆Si₂₄ oxide", "nominal_atomic_percent": {"O": 70.41, "Si": 7.1, "Ta": 22.49}, "how_its_cells_were_made": "The learned potential PET-MAD-S 1.6 cooled 6 melts of about 98 atoms (starting temperature 4100 to 4300 K) at 90 to 95 K/ps, with its pressure corrected to DFT's, to 45% of their starting temperature, and then to 300 K in a few ps. VASP, in r²SCAN+rVV10 without spin, then relaxed each glass's atoms and volume at 0 K. Springs kept the hot anions from pairing. So fast a quench leaves more disorder than a real glass has, and the composition may really crystallise or unmix.", "cell": "Number 2 of 6. One cell's values scatter about the glass's.", "atoms_in_the_cell": {"O": 69, "Si": 7, "Ta": 22}, "structure": {"method": "A learned potential's quench, last relaxed in r²SCAN+rVV10 by our DFT code.", "cubic_cell_side_angstrom": 11.114, "positions_angstrom": {"O": [[9.16, 0.76, 5.65], [0.93, 1.71, 7.78], [8.36, 8.69, 2.4], [9.47, 8.9, 8.71], [3.18, 8.79, 9.25], [7.51, 9.91, 11.08], [9.47, 2.06, 7.74], [5.45, 9.48, 6.22], [7.44, 4.28, 8.18], [5.7, 7.72, 2.93], [1.88, 4.13, 9.39], [1.44, 5.31, 5.29], [10.7, 3.39, 6.08], [2.07, 8.47, 4.02], [7.41, 7.01, 8.56], [7.88, 5.83, 2.85], [3.6, 4.13, 1.0], [10.04, 5.53, 0.51], [0.84, 10.09, 9.37], [7.07, 10.74, 4.42], [5.43, 1.65, 4.05], [3.32, 6.01, 2.81], [4.45, 2.61, 8.89], [7.39, 4.31, 0.52], [9.23, 5.37, 6.34], [0.68, 10.89, 5.96], [5.73, 4.19, 2.47], [11.04, 8.49, 2.54], [1.5, 4.18, 2.78], [2.84, 8.97, 6.7], [0.36, 3.4, 0.15], [4.92, 4.94, 7.16], [0.98, 8.48, 0.31], [10.23, 4.52, 9.02], [1.67, 5.77, 0.66], [4.7, 10.95, 10.24], [6.78, 7.5, 0.13], [3.97, 6.78, 5.24], [1.29, 1.68, 1.79], [2.33, 10.55, 0.7], [10.18, 0.64, 2.67], [0.43, 6.78, 9.37], [5.67, 10.25, 1.61], [7.87, 0.99, 1.25], [3.2, 0.49, 8.38], [4.05, 4.15, 4.8], [3.34, 0.44, 5.49], [1.86, 1.46, 10.28], [5.35, 5.06, 10.07], [8.18, 9.41, 6.32], [5.46, 2.11, 0.56], [6.79, 1.06, 9.59], [4.19, 9.71, 4.1], [10.39, 1.1, 0.18], [1.47, 10.76, 3.35], [9.38, 2.95, 1.91], [9.45, 7.32, 4.37], [2.67, 3.53, 6.93], [7.17, 4.17, 4.95], [6.79, 9.5, 8.65], [9.67, 9.85, 4.27], [2.69, 6.52, 7.63], [5.65, 0.83, 6.77], [0.56, 1.99, 4.37], [7.01, 6.9, 5.79], [9.49, 8.13, 11.03], [3.27, 8.3, 1.78], [9.98, 4.76, 3.69], [5.03, 7.47, 7.91]], "Si": [[2.52, 5.03, 1.82], [8.49, 10.49, 5.15], [9.69, 8.55, 3.35], [0.74, 1.87, 0.27], [9.4, 1.39, 1.45], [0.6, 0.99, 3.06], [3.44, 7.96, 7.86]], "Ta": [[9.26, 3.93, 7.63], [0.52, 5.09, 10.4], [7.96, 8.48, 9.84], [10.79, 1.45, 6.39], [3.18, 5.29, 6.23], [5.19, 0.92, 8.59], [2.46, 2.56, 8.51], [2.58, 10.51, 9.93], [6.06, 5.57, 8.45], [5.62, 3.49, 4.17], [5.23, 11.06, 5.03], [5.46, 3.93, 0.58], [8.27, 5.91, 4.82], [0.43, 4.07, 4.34], [2.24, 10.07, 5.26], [6.7, 8.63, 1.62], [6.72, 8.46, 7.03], [1.66, 9.18, 1.92], [3.87, 7.68, 3.58], [6.35, 0.35, 0.26], [10.97, 8.46, 9.89], [8.84, 4.74, 1.65]]}}, "density": {"method": "The volume that VASP's r²SCAN+rVV10 gave after the learned potential's quench.", "known_error": "It was 4% from the measured density (root mean square) in 45 oxide glasses and dense films.", "g_per_cm3": 6.39}, "thermal_conductivity": {"method": "Calculated by the harmonic theory of Allen and Feldman, in r²SCAN+rVV10 without spin, by our plane-wave PAW DFT code. That relaxed the cell's atoms again at its volume, to 0.003 eV/Å, and found its force constants by perturbation theory, at 500 eV and Γ. They were interpolated to 4×4×4 wavevectors, with the long-ranged forces of the Born charges. A mode's diffusivity sums its couplings to the others by the heat flux, and we gave that sum's delta function a Gaussian's standard deviation of 1.2 meV, which is four spacings of the lower half of the modes. The modes have Bose–Einstein statistics, and the structure is frozen at every temperature. Anharmonicity, the long free paths of sound waves, any electrons' heat and a film's interfaces are left out.", "known_error": "It usually reads low, and it failed its check on films. For about 55 bulk oxide glasses at room temperature, it gave a median 0.8 of the measured value, and 0.65 to 1.1 for eight in ten. About a quarter of those were measured as diffusivities, which we multiplied by our own heat capacities. For 19 oxide and nitride films the median was 0.8 too, but that range was 0.5 to 1.6, and it predicted the changes between one laboratory's films no better than assuming none. In–Zn and In–Ga–Zn oxides read 0.45 to 0.75, and no oxide of Hf or Zr could be checked. Other temperatures are nearly unchecked, and the cold values can be much lower still, as Si₃N₄'s was at 100 K.", "at_300_k_w_per_m_k": 0.601, "along_x_y_and_z_at_300_k_w_per_m_k": [0.569, 0.602, 0.633], "by_temperature_w_per_m_k": {"100 K": 0.312, "150 K": 0.418, "200 K": 0.496, "250 K": 0.555, "300 K": 0.601, "400 K": 0.665, "500 K": 0.704, "600 K": 0.729}}, "dielectric_response": {"method": "Perturbation theory in r²SCAN+rVV10 by our DFT code, on a shifted 2×2×2 mesh, with the ions' part from the harmonic modes at Γ. One soft mode can dominate that part in a cell.", "known_error": "These weren't themselves checked against measurements. In 356 oxide cells both constants were a median 2% above those of a method in VASP, whose static constant erred by about 25% against measured oxides. That one was 1.6 to 1.8 times too high for five of nine films with much La or Zr, and only 0.4 to 0.6 of the four highest measured constants, those of Nb₂O₅, SrTa₂O₆, LaLuO₃ and a bismuth borate.", "electronic_dielectric_constant": 3.76, "static_dielectric_constant": 13.2, "mean_born_charges_e": {"O": -2.3, "Si": 3.92, "Ta": 5.96}}, "run_times": ["r²SCAN+rVV10 relaxation, perturbation theory with a field and Allen–Feldman sums in our DFT code (98 atoms): 515 s on 16 vCPUs (AMD EPYC)."]}